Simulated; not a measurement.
{"formula": "SrRuP", "space_group": "P4/nmm", "property": "plasma frequency and Fermi velocity", "method": {"name": "r²SCAN+rVV10", "program": "The DFT code and BoltzTraP2 26.3.1", "known_error": "In our tests on 28 metals, its plasma frequencies missed the measured ones by 13% in the median and were mostly too high, most of all in the magnets Fe and FeSn, at 1.7 and 2.6 times the measured."}, "notes": ["BoltzTraP2 interpolated the bands from 355 irreducible k-points. The sums over the Fermi surface are at 300 K, without spin–orbit coupling. The plasma frequency is Drude's, unscreened. All electrons are taken to have one mean free path λ, which isn't calculated. Correlations that make electrons heavier are left out."], "values": {"plasma_frequency_eV": 2.78, "rms_fermi_velocity_1e5_m_per_s": 3.51, "resistivity_times_mean_free_path_1e-16_ohm_m2": 24.3, "lowest_plasma_frequency_eV": 2.1, "highest_plasma_frequency_eV": 3.06, "resistivity_times_mean_free_path_along_best_axis_1e-16_ohm_m2": 20.4, "resistivity_times_mean_free_path_along_worst_axis_1e-16_ohm_m2": 39.6}, "structure": {"origin_choice": 2, "cell": {"a": 4.008, "c": 8.976}, "sites": [["Sr", "2c", 0.25, 0.25, 0.298], ["Ru", "2a", 0.75, 0.25, 0], ["P", "2c", 0.25, 0.25, 0.8686]], "relaxed_in": "r²SCAN+rVV10", "starting_structure": "a calculated one, made by putting other elements into a structure from the Materials Project or the Crystallography Open Database and relaxing it with the learned potential PET-OMat"}, "ground_state": {"method": "r²SCAN+rVV10", "program": "dft", "energy_above_hull_meV_per_atom": 25, "magnetic_order": "none"}, "notes_on_the_results": {"notes": ["The plasma frequency is 3.06 eV in the ab plane and 2.10 along c, with a root mean square of 2.78. On their own k-mesh, these sums have 0.58 states per eV and atom at the Fermi level.", "The resistivity times λ is 20.4 × 10⁻¹⁶ Ω m² in the ab plane and 39.6 along c, with a harmonic mean of 24.3."]}, "run_times": {"this_property": ["r²SCAN+rVV10 single point with band energies, 2 runs (6 atoms, 294 k-points): 13 s (bands at 147 k-points) and 14 s (bands at 60 k-points) on 4 vCPUs (AMD EPYC).", "r²SCAN+rVV10 single point with band energies, 3 runs (6 atoms, 294 k-points): from 7 s (bands at 355 k-points) to 9 s (bands at 320 k-points) on 16 vCPUs (AMD EPYC), summing to 23 s.", "BoltzTraP2, band interpolation and Boltzmann transport, 3 runs (6 atoms, 6 bands): from 2 s (60 irreducible k-points) to 3 s (355 irreducible k-points) on 4 vCPUs (Intel Xeon), summing to 8 s.", "Together these used 8.5 vCPU-minutes."]}}